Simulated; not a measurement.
{"formula": "HoAlO3", "space_group": "Pnma", "property": "band gap", "method": {"name": "HSE06, without phonons or spin–orbit coupling", "program": "our DFT code"}, "notes": ["HSE06's band edges were sought on its k-mesh, at points where the ground state's bands lie at or near their edges, and where its own levels pointed to a narrower gap. So a place that symmetry doesn't fix is usually taken from those bands, and is only rough.", "Real 4f levels can lie within the gap, and absorb light below it.", "Coordinates of k are in the reciprocal axes of the conventional cell.", "The remaining notes are on the crystal's structure and ground state.", "Ho is calculated as trivalent, with its 4f electrons held in the core, so their moment and levels are left out. Its PAW file is pslibrary's, regenerated with an added f projector that was set by agreement with VASP."], "caution": "The crystal's structure or ground state is in some doubt; see the notes after the results.", "values": {"band_gap_eV": 7.63, "gap_type": "indirect", "valence_top_at": "Γ", "conduction_bottom_at": "near k = (0, 0, 0.2)", "least_direct_gap_eV": 7.66, "least_direct_gap_at": "Γ"}, "structure": {"cell": {"a": 5.322, "b": 7.346, "c": 5.146}, "sites": [["Ho", "4c", 0.0567, 0.25, 0.4863], ["Al", "4a", 0, 0, 0], ["O", "4c", 0.4764, 0.25, 0.588], ["O", "8d", 0.2048, 0.5463, 0.7044]], "relaxed_in": "r²SCAN", "starting_structure": "a measured one from the Crystallography Open Database"}, "ground_state": {"method": "r²SCAN", "program": "our DFT code", "energy_above_hull_meV_per_atom": 0, "band_gap_eV": 6.55, "magnetic_order_without_4f_moments": "none"}, "notes_on_the_results": {"notes": ["At their nearest, the two edges' k-points lie 0.24 Å⁻¹ apart.", "The remaining notes are on the crystal's structure and ground state.", "Learned potentials relaxed some other structures of this formula and put them higher, and DFT didn't calculate them, so one may still be lower."], "on_the_method": {"known_error": "In our tests on 19 crystals other than halides to which it gave over 6 eV, HSE06 missed the measured gap, mostly an edge of absorption, by 0.65 eV on average, and was usually too narrow."}}, "run_times": {"this_property": ["Our DFT code, HSE06 single point with band energies (20 atoms, 36 k-points, bands at 8 k-points): 81 s on 16 vCPUs (AMD EPYC)."]}}